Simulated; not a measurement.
{"formula": "Ba(ClO3)2", "space_group": "Fdd2", "property": "piezoelectric response", "method": {"name": "r²SCAN, from the Berry phases and stresses of strained cells, the Born charges and the vibrations at Γ, at 0 K", "program": "dft", "known_error": "In our tests of r²SCAN on three crystals like wurtzite, d₃₃ was 2 to 20% from the measured one, and a soft crystal's coefficients, or those whose electrons' and atoms' parts largely cancel, can be much further off."}, "notes": ["The coefficients are the independent ones of one domain, in Voigt's notation, with x along a and y in the plane of a and b. e is for a held strain, and d for a free crystal. Both change sign in the inverted crystal.", "The remaining notes are on the crystal's structure and ground state.", "The gap in r²SCAN is typically 20 to 30% too narrow, by our tests."], "caution": "Some of these results are doubtful; see the notes after them.", "structure": {"cell": {"a": 11.821, "b": 13.448, "c": 7.692}, "sites": [["Ba", "8a", 0, 0, 0], ["Cl", "16b", 0.0504, 0.2304, 0.6898], ["O", "16b", 0.0224, 0.3575, 0.2329], ["O", "16b", 0.0331, 0.1922, 0.1303], ["O", "16b", 0.1194, 0.2032, 0.5374]], "relaxed_in": "r²SCAN", "starting_structure": "a calculated one from the Materials Project"}, "values": {"largest_longitudinal_e_C_per_m2": 0.15, "largest_longitudinal_d_pC_per_N": 5.7, "largest_shear_d_pC_per_N": 17.8, "size_of_hydrostatic_d_pC_per_N": 0.0, "largest_longitudinal_g_mV_m_per_N": 96.3, "largest_thickness_coupling_k2_percent": 0.7, "largest_shear_thickness_coupling_k2_percent": null, "largest_clamped_film_e31f_C_per_m2": 0.26, "largest_harvesting_figure_GPa": 1.1, "e_C_per_m2": {"e15": -0.24, "e24": 0.02, "e31": 0.14, "e32": -0.08, "e33": -0.06}, "d_pC_per_N": {"d15": -17.8, "d24": 1.1, "d31": 5.7, "d32": -1.6, "d33": -4.2}, "elastic_constants_GPa": {"C11": 48.7, "C12": 22.5, "C13": 24.7, "C22": 62.2, "C23": 26.2, "C33": 37.5, "C44": 21.2, "C55": 13.7, "C66": 10.2}}, "ground_state": {"method": "r²SCAN", "program": "dft", "energy_above_hull_meV_per_atom": 131, "magnetic_order": "none"}, "notes_on_the_results": {"notes": ["The longitudinal e is largest in size along (x, y, z) = (0.77, 0.00, 0.63), at −0.15 C/m². Of that, +0.16 comes from the electrons with the atoms held, and −0.31 from the atoms' shifts, to which the vibration at 50 cm⁻¹ (75% O and 17% Cl, by kinetic energy) gives −0.17.", "A plate's most nearly longitudinal thickness vibration has a coupling k² of up to 0.7%, with the plate's normal along (x, y, z) = (0.75, 0.00, 0.66). Along it, the static permittivity with the cell held is 6.7, and the stiffness against stretching is 48 GPa. A shear thickness vibration's k² is too unsure to count as a result, since a small error in the forces would change it by more than a quarter.", "In a film that its substrate holds in the plane, the transverse coefficient e₃₁,f, which is the charge on its faces for a stretch in the plane, is up to 0.26 C/m² in size, with the film's normal along (x, y, z) = (0.63, 0.00, 0.78). With that normal, e₃₁,f is +0.26 C/m² for a stretch along (x, y, z) = (0.78, 0.00, −0.63), against +0.03 for one across that. Of the +0.26, −0.13 comes from the electrons with the atoms held, and +0.39 from the atoms' shifts, to which the vibration at 50 cm⁻¹ (75% O and 17% Cl, by kinetic energy) gives +0.20. The harvesting figure e₃₁,f²/ε is up to 1.1 GPa, with the normal along (x, y, z) = (0.60, 0.00, 0.80), where e₃₁,f is 0.25 C/m² in size and the film's relative permittivity is 6.4.", "In size, the largest longitudinal d is 5.7 pC/N, along (x, y, z) = (0.70, 0.00, 0.71). The largest voltage coefficient g of a plate with electrodes on its faces, which is d over the free crystal's permittivity, both along its normal, is 96.3 mV m/N, along (x, y, z) = (0.60, 0.00, 0.80). The largest shear coefficient of any cut is 17.8 pC/N in size, with the field along a, and the shear in a plane that contains the field. The hydrostatic coefficient, which is the polarisation that an equal pressure on all sides gives, is 0.0 pC/N in size. For a field along the polar axis, in whichever sense gives the larger result, the least of the three principal strain coefficients is −4.2 pC/N.", "Those oversensitive figures came out as follows: the shear k² 6.1%."]}, "run_times": {"this_property": ["r²SCAN DFPT Γ-point phonons, permittivity and Born charges with their ground state (18 atoms, 32 k-points, further k-points of its own for the field's response): 54 s on 16 vCPUs (Intel Xeon).", "r²SCAN single point with Berry-phase polarisation, 7 runs (18 atoms, 4×4×4 k-mesh): 14 to 34 s each on 4 vCPUs, summing to 2.6 min.", "Together these used 25 vCPU-minutes."]}}